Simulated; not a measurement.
{"formula": "ZrTiCu2Ge4", "space_group": "P4mm", "property": "orbital make-up of the electronic states", "method": {"name": "r²SCAN, with Löwdin's projections of the states", "program": "our DFT code", "known_error": "In our tests on 61 crystals, our DFT code and VASP agreed within 0.05 eV on a centre and 1 point on a share nine times in ten, but another choice of orbitals often changes a share by 10 to 60% of itself, and typically moves a centre by 0.1 eV, or by 0.3 for an early metal's d and 0.7 for a metal's p."}, "notes": ["Our DFT code projects the states on free atoms' orbitals, made orthogonal by Löwdin's method, and our own script averages over energy, so counts and shares are approximate.", "A shell's centre is the mean energy of the middle 80% of its filled states, over all its element's atoms, and its marks are the means around their 10% and 90% points. Its count includes its share of the bonds, so a formally empty shell has one too.", "Energies are from the Fermi level, and states are counted down to −12 eV, or −17 for Zr 4d, Ti 3d, Ge 4s and Ge 4p. A shell may have gaps between its marks, so its centre is a mean and needn't be a level. Weight in a distant band can pull a mark far out, and the centre too.", "Densities of states are of both spins, and are converged to about 5%, except beside narrow peaks and in dips. Those at the Fermi level are averaged over about 0.1 eV, so beside a steep edge they take in its tail.", "The rest of the states lies in shells that aren't named, such as most elements' outer s, or in no orbital, as between the atoms. Most metals' empty p shells aren't projected on, so their neighbours' counts and shares take in part of that weight."], "structure": {"cell": {"a": 3.734, "c": 8.998}, "sites": [["Zr", "1a", 0, 0, 0], ["Ti", "1b", 0.5, 0.5, 0.4717], ["Cu", "2c", 0.5, 0, 0.7254], ["Ge", "1a", 0, 0, 0.5476], ["Ge", "1b", 0.5, 0.5, 0.9034], ["Ge", "2c", 0.5, 0, 0.245]], "relaxed_in": "r²SCAN", "starting_structure": "a calculated one from the Open Quantum Materials Database"}, "values": {"filled_shells": {"Zr 4d": {"electrons_per_atom": 3.2, "centre_eV": -2.27, "lower_mark_eV": -7.1, "upper_mark_eV": -0.4}, "Ti 3d": {"electrons_per_atom": 3.0, "centre_eV": -1.7, "lower_mark_eV": -5.6, "upper_mark_eV": -0.2}, "Cu 3d": {"electrons_per_atom": 9.7, "centre_eV": -3.38, "lower_mark_eV": -4.6, "upper_mark_eV": -2.1}, "Ge 4s": {"electrons_per_atom": 1.4, "centre_eV": -8.72, "lower_mark_eV": -11.3, "upper_mark_eV": -3.6}, "Ge 4p": {"electrons_per_atom": 2.9, "centre_eV": -3.29, "lower_mark_eV": -7.5, "upper_mark_eV": -0.8}}, "states_at_the_fermi_level_per_eV_per_atom": 0.44, "mean_states_per_eV_per_atom_in_ranges_from_the_fermi_level": {"−1.5 to 0 eV": 0.58, "−0.3 to 0 eV": 0.53, "0 to 0.3 eV": 0.29, "0 to 1.5 eV": 0.29}, "shares_at_the_fermi_level_percent": {"Ti 3d": 33, "Ge 4p": 28, "Zr 4d": 23, "Cu 3d": 8, "Ge 4s": 2, "the rest": 6}, "states_at_the_fermi_level_per_eV_per_atom_of_its_element": {"Zr 4d": 0.81, "Ti 3d": 1.16, "Cu 3d": 0.14, "Ge 4s": 0.019, "Ge 4p": 0.25}}, "ground_state": {"method": "r²SCAN", "program": "our DFT code", "energy_above_hull_meV_per_atom": 15, "magnetic_order": "none"}, "notes_on_the_results": {"notes": ["Within 1.5 eV of the Fermi level the density of states, per eV and atom and averaged over about 0.1 eV, is highest (0.74) at the lower end of that range. Within 1.5 eV of the Fermi level it is lowest (0.18) at +1.00 eV."]}, "run_times": {"this_property": ["Our DFT code, r²SCAN single point with density of states (8 atoms, 400 k-points, 2,592-point k-mesh for the density of states): 31 s on 16 vCPUs (AMD EPYC)."]}}